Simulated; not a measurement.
{"formula": "Sr2Ni7P4", "space_group": "Pmn2_1", "property": "relaxed structure and formation energy", "method": {"name": "r²SCAN", "program": "dft", "known_error": "On compounds other than oxides and halides in our tests, it missed measured formation enthalpies by 0.06 eV per atom and volumes by 1.6% on average. Its competing phases and elements may have used any of our builds. Put on one zero, their energies agreed within 0.13 meV per atom in nine of ten, but about one magnetic run in fifty ended in another state."}, "notes": ["A learned potential took the relaxation's first steps, and DFT finished it. No distortion of lower symmetry was looked for, except any that an order of spins or orbitals brings, so the crystal may be unstable against one.", "The hull is built from a list of measured and predicted phases of these elements, in the same method. Most of those were relaxed by a learned potential and then loosely by DFT, which in a few left the potential's cell as it was.", "In our tests the cohesive energies of 22 transition metals missed by 0.4 eV per atom on average, and a compound carries its elements' errors in proportion.", "The states at the Fermi level are averaged over about 0.1 eV.", "A label such as Sr1 counts that element's sites, in the structure's order.", "The formation energy is relative to fcc Sr (ferromagnetic in r²SCAN, unlike the real metal; the moments lower that metal by about 8 meV per Sr atom), ferromagnetic fcc Ni and black P (measured enthalpies usually start from red P or else from white P, which lies higher).", "Our list of phases has no other structure of this formula, so none was compared."], "values": {"formation_energy_eV_per_atom": -0.743, "energy_above_hull_meV_per_atom": 17, "cohesive_energy_eV_per_atom": 4.57, "band_gap_eV": 0.0, "states_at_fermi_level_per_eV_per_atom": 0.59, "unenhanced_sommerfeld_coefficient_mJ_per_K2_per_mol_of_atoms": 1.39, "density_g_per_cm3": 6.2, "volume_Å3_per_atom": 14.64, "magnetic_order": "none", "dimensions_of_bonding": 3, "is_polar": true, "nearest_neighbours_Å": {"Ni–P": 2.15, "Sr–P": 3.05}, "neighbours": {"Sr1": "5 P (2 at 3.07, 1 at 3.14 and 2 at 3.18 Å) and 8 Ni at 3.18 to 3.29 Å", "Sr2": "6 P (2 at 3.05, 2 at 3.06 and 2 at 3.07 Å) [distorted SrP₆ trigonal prism; 2 more P at 3.88 to 3.94 Å]", "Ni1": "3 P (1 at 2.15 and 2 at 2.31 Å) and 5 Ni (1 at 2.41, 2 at 2.58 and 2 at 2.63 Å)", "Ni2": "3 P (1 at 2.27 and 2 at 2.31 Å) and 5 Ni (1 at 2.43, 2 at 2.45 and 2 at 2.64 Å)", "Ni3 and Ni6": "4 P at 2.18 to 2.35 Å and 5 Ni at 2.41 to 2.67 Å [NiP₄ tetrahedron, angles 103 to 120°]", "Ni4": "4 P (2 at 2.27, 1 at 2.30 and 1 at 2.31 Å) and 4 Ni at 2.67 Å [NiP₄ tetrahedron, angles 107 to 118°]", "Ni5": "3 P (1 at 2.15 and 2 at 2.32 Å) and 7 Ni at 2.41 to 2.64 Å", "Ni7": "3 P (1 at 2.20 and 2 at 2.22 Å) and 3 Ni (1 at 2.41 and 2 at 2.45 Å)", "P1": "6 Ni at 2.22 to 2.32 Å and 3 Sr (1 at 3.14 and 2 at 3.18 Å)", "P2 and P4": "7 Ni at 2.15 to 2.35 Å and 2 Sr at 3.05 to 3.07 Å", "P3": "4 Ni (1 at 2.18, 1 at 2.19 and 2 at 2.27 Å) and 4 Sr (2 at 3.06 and 2 at 3.07 Å) [PNi₄Sr₄ square antiprism]"}, "shortest_distances_of_other_pairs_Å": {"Sr–Sr": 3.69}, "lowest_mixture_of_other_formulas": [{"formula": "SrNi5P3", "space_group": "Cmcm", "share_of_atoms": 0.692, "formation_energy_eV_per_atom": -0.764, "structure_is_from": "the Materials Project"}, {"formula": "SrNiP", "space_group": "Cmce", "share_of_atoms": 0.231, "formation_energy_eV_per_atom": -1.005, "structure_is_by_analogy": true}, {"formula": "Ni", "share_of_atoms": 0.077}], "energy_above_that_mixture_meV_per_atom": 17}, "structure": {"cell": {"a": 3.689, "b": 9.318, "c": 11.072}, "sites": [["Sr", "2a", 0, 0.0796, 0], ["Sr", "2a", 0, 0.4081, 0.1868], ["Ni", "2a", 0, 0.0981, 0.687], ["Ni", "2a", 0, 0.1814, 0.4181], ["Ni", "2a", 0, 0.4248, 0.4981], ["Ni", "2a", 0, 0.4257, 0.8776], ["Ni", "2a", 0, 0.7486, 0.0782], ["Ni", "2a", 0, 0.7574, 0.2956], ["Ni", "2a", 0, 0.8622, 0.7768], ["P", "2a", 0, 0.0052, 0.2767], ["P", "2a", 0, 0.3292, 0.6863], ["P", "2a", 0, 0.6584, 0.4737], ["P", "2a", 0, 0.6722, 0.8951]], "relaxed_in": "r²SCAN", "before_relaxation": {"source": "a guess, made by putting other elements into another crystal's structure, and relaxing or resizing it with learned potentials", "space_group": "Pmn2_1", "cell": {"a": 3.688, "b": 9.329, "c": 11.064}, "sites": [["Sr", "2a", 0, 0.0808, 0], ["Sr", "2a", 0, 0.4091, 0.1867], ["Ni", "2a", 0, 0.0979, 0.6884], ["Ni", "2a", 0, 0.1804, 0.4173], ["Ni", "2a", 0, 0.4225, 0.4974], ["Ni", "2a", 0, 0.4261, 0.8784], ["Ni", "2a", 0, 0.7507, 0.0784], ["Ni", "2a", 0, 0.7557, 0.296], ["Ni", "2a", 0, 0.8606, 0.7742], ["P", "2a", 0, 0.0048, 0.2766], ["P", "2a", 0, 0.3292, 0.6872], ["P", "2a", 0, 0.6562, 0.474], ["P", "2a", 0, 0.6733, 0.8958]]}}, "notes_on_the_results": {"notes": ["Through its 5 P, Sr1 shares edges with 3 Sr and 5 Ni, and corners with 6 Sr (Sr–P–Sr 117 to 144°) and 16 Ni. Through its 6 P, Sr2 shares faces with 2 Sr, edges with 1 Sr and 9 Ni, and corners with 2 Sr (Sr–P–Sr 117°) and 18 Ni. Through its 3 to 4 P, each Ni shares edges with 1 to 4 Sr and 3 to 5 Ni, and corners with 4 to 6 Sr and 10 to 12 Ni (Ni–P–Ni 72 to 154°).", "The relaxed crystal is itself among the listed phases, one built by analogy with a form of Ca₂Ni₇P₄.", "No lower state came from starting with parallel or opposed spins. The first, coarse run had moments, which died in the relaxation."]}, "run_times": {"relaxation_and_ground_state": ["The learned potential PET-OMat, first guess at the structure, which DFT may not use (26 atoms): 9 s on 4 vCPUs (AMD EPYC).", "r²SCAN single point, 3 runs (26 atoms): from 34 s (84 k-points, light settings) to 77 s (24 k-points, spin-polarised) on 4 vCPUs (Intel Xeon), summing to 2.8 min.", "r²SCAN single point, 10 runs: from 42 s (26 atoms, 96 k-points, light settings) to 4.5 min (52 atoms, 40 k-points, spin-polarised, light settings) on 16 vCPUs (Intel Xeon), summing to 14 min.", "r²SCAN relaxation, 2 runs (26 atoms, 108 k-points, spin-polarised, 5 steps): 2.0 to 2.3 min each on 16 vCPUs (Intel Xeon).", "r²SCAN single point with band energies (26 atoms, 126 k-points, bands at 132 k-points): 2.6 min on 16 vCPUs (Intel Xeon).", "Together these used 5.8 vCPU-hours."]}}